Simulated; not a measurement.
{"step": "Si–H–Si → Si–Si + H on a nearby anion, in a cell of charge +1", "site": "one of the stack's own Si–Si bonds", "place": "1.6 Å into the Si₀.₇₅Ge₀.₂₅ from interface 1, strained Si₀.₇₅Ge₀.₂₅(001) under SiO₂", "stack": "SiO₂ on strained Si₀.₇₅Ge₀.₂₅(001)", "series": ["the reactions of one bond (at Si89–Si104, one of the stack's own Si–Si bonds) in a stack of SiO₂ on strained Si₀.₇₅Ge₀.₂₅(001), by the reagent"], "model": "The clean cell has 208 atoms and is 10.9 × 10.9 Å in the plane. It repeats 18 Å of Si₀.₇₅Ge₀.₂₅ and 12 Å of amorphous SiO₂, with no vacuum. In the plane the Si₀.₇₅Ge₀.₂₅ has r²SCAN's lattice constant of Si (a = 5.444 Å). The alloy is ordered, but its atoms that bond to the film's anions are all Si, and so are those that bear H. Its band edges are those of a 16-atom cell of another order, which in r²SCAN lay within 0.06 eV (about 10% of the gap) of the mean of six random 64-atom ones. The film is one small, fully bonded network of about 2.2 g/cm³, which stands in for the glass. The channel's atoms with one, two and three bonds to O number 2, 5 and 2 at interface 1, and 2, 5 and 0 at interface 2. The cell has the bonds of a model of SiO₂ on Si(001). That is one of 48 networks that were annealed by switching bonds under a model of springs, with six H atoms on chosen sorts of site. The learned potential PET-MAD relaxed the lowest, and r²SCAN chose among eight for a low energy, a clean gap, a small field in the channel and a usual density. The cell was aged until 47 anneals and pushes with PET-MAD proposed nothing that r²SCAN put 0.01 eV lower. r²SCAN then relaxed its atoms and its period. A real interface has many local structures, and this is only one. The disorder of so small a cell leaves a built-in field of about 0.5 V/nm in the film, in HSE06, which shifts its levels with depth. The alloy's order has two planes of pure Si and two of half Ge in turn, which a trend with depth will follow. The three planes beside interface 2 have no Ge.", "method": "Plane-wave PAW DFT in our DFT code, with waves that fade out about a cutoff of 510 eV and end at 561, the one k-point (¼, ¼, ¼) and 0.01 eV of Gaussian smearing. A model of springs sketched routes for this step, with its possible partners and the sides from which they meet. A learned potential followed those, and proposed 4 routes. The meta-GGA r²SCAN took a single point at each one's top, and relaxed the ends of each, with all atoms free in a fixed lattice. It ran a climbing-image nudged elastic band of five inner images on 2 of them, and the one with about the lowest top is given, with a preference for the named bonds and for low ends. The screened hybrid HSE06 then relaxed that route's ends and band again. The values in the double range-separated hybrid HISS are single points on HSE06's structures. A charge's periodic images are removed by this study's own solution of Komsa and Pasquarello's model for layered dielectrics. A band edge is the bulk's in the same functional, lined up by the potential in its layer. Every functional's start, top and end were solved with a search for lower electronic states. This is one step at one site of one model, and another mechanism can be lower. The energies have no vibrations, tunnelling or temperature.", "known_errors": "Against 10 measured activation energies of H₂'s reaction with dangling bonds and of the H's loss, with zero-point terms, HSE06 was 0.35 eV off on average (16% of their size). That missed our marks, but beat predicting no change between like cases. The others' mean misses were: HISS 0.36 eV (17%), r²SCAN 0.39 eV (18%). At the Si and Ge of a channel, its barriers counted from H₂ in the gas were on average 0.33 eV too low (21%), and its energies to free an H atom 0.48 eV too high (18%). Some of the measured barriers count from H₂ dissolved in the oxide, which could move that first error by 0.1 eV (6%) either way. Those are all in Si, SiGe, SiC or SiO₂, and no other material's, passivant's or step's energy was checked. In 162 cases drawn at random, a wider search from another seed found a top over 0.1 eV lower in r²SCAN for 11, by up to 1.05 eV (65% of its barrier). In 124 cases, VASP's r²SCAN barrier on the same structures differed by 0.01 eV on average (0.9%).", "notes": ["In r²SCAN another route's end, with the products placed otherwise, lies 0.39 eV under this one's, so the barrier from there is that much higher."], "conventions": "The reaction energy is the end's less the start's. Each is this route's own local minimum, with the reactants or the products side by side, and their lowest form can lie well under it. Atoms keep their numbers in the clean stack, but for added ones and the site's own H, which follow those, and z runs across the layers. Each near atom is given in one periodic image, so a bond may cross the cell's edge. An IAO charge is an atom's charge in our DFT code's intrinsic atomic orbitals. This thin cell's gap is wider than the bulk's, so it can hold a carrier on atoms that it would leave in a thick layer.", "bonds_in_HSE06": {"broken": ["Si89–H209", "Si104–H209"], "formed": ["Si89–Si104", "O197–H209"]}, "barrier_eV": {"HSE06": 1.45, "HISS": 1.73, "r²SCAN": 1.41}, "reverse_barrier_eV": {"HSE06": 0.89, "HISS": 1.12, "r²SCAN": 0.71}, "reaction_energy_eV": {"HSE06": 0.56, "HISS": 0.61, "r²SCAN": 0.71}, "agreement_of_the_functionals": {"spread_of_the_barrier": "0.32 eV, or 22% of HSE06's barrier", "all_give_the_reaction_energy_one_sign": true}, "paths": {"HSE06": {"distance_along_it_angstrom": [0.0, 0.71, 1.35, 2.0, 2.67, 3.29, 3.92], "uncorrected_energy_eV": [0.0, 0.08, 0.49, 1.42, 0.74, 0.55, 0.51], "lengths_angstrom": {"Si89–Si104": [3.02, 2.94, 2.68, 2.48, 2.38, 2.34, 2.33], "Si89–H209": [1.61, 1.63, 1.74, 2.11, 2.66, 2.97, 3.11], "Si104–H209": [1.59, 1.58, 1.59, 1.87, 2.35, 2.61, 2.79], "O197–H209": [3.05, 2.56, 2.03, 1.31, 0.98, 0.98, 0.97]}}, "r²SCAN": {"distance_along_it_angstrom": [0.0, 0.66, 1.23, 1.9, 2.52, 3.0, 3.64], "uncorrected_energy_eV": [0.0, 0.09, 0.48, 1.38, 0.87, 0.72, 0.66], "lengths_angstrom": {"Si89–Si104": [3.03, 2.92, 2.67, 2.47, 2.38, 2.35, 2.33], "Si89–H209": [1.61, 1.64, 1.76, 2.15, 2.65, 2.9, 3.08], "Si104–H209": [1.59, 1.58, 1.58, 1.88, 2.34, 2.55, 2.73], "O197–H209": [2.97, 2.5, 2.03, 1.3, 0.98, 0.98, 0.98]}}}, "hydrogen's_vibrations_in_r²SCAN": {"moving_atoms_with_all_others_held": ["H209"], "harmonic_modes_per_cm": {"start": [656, 936, 1987], "top": ["1282i", 883, 1330], "end": [472, 1160, 3416]}, "zero_point_energy_to_add_eV": {"barrier": {"H": -0.085, "D": -0.06}, "reverse_barrier": {"H": -0.176, "D": -0.124}, "reaction_energy": {"H": 0.091, "D": 0.064}}}, "rates": {"about": "Estimates as (kT/h) exp(−barrier/kT), with any zero-point term above, and with no entropy or tunnelling. They are for atoms that already lie as at that end, so the supply of a reactant isn't in them. A barrier under 0.15 eV has none, nor has a path with no top between its ends, or an end that is held or that lies over a dip. The isotope ratio is from the harmonic partition functions of the modes above. An error of 0.1 eV is a factor of 18 at 125 °C, and of 6 at 400 °C.", "forward at 125 °C": {"log10_per_second": {"HSE06": -4.4, "HISS": -7.9, "r²SCAN": -3.9}, "spread_in_decades": 4.0, "rate_over_that_with_D_for_every_moving_H": 2.2}, "forward at 400 °C": {"log10_per_second": {"HSE06": 2.9, "HISS": 0.8, "r²SCAN": 3.2}, "spread_in_decades": 2.4, "rate_over_that_with_D_for_every_moving_H": 1.7}, "reverse at 125 °C": {"log10_per_second": {"HSE06": 3.9, "HISS": 1.0, "r²SCAN": 6.2}, "spread_in_decades": 5.2, "rate_over_that_with_D_for_every_moving_H": 4.9}, "reverse at 400 °C": {"log10_per_second": {"HSE06": 7.8, "HISS": 6.1, "r²SCAN": 9.1}, "spread_in_decades": 3.0, "rate_over_that_with_D_for_every_moving_H": 2.7}}, "electrons_in_HSE06": {"gap of Si₀.₇₅Ge₀.₂₅, eV": 0.91, "start": {"iao_charges": {"H209": -0.18, "Si89": 0.77, "Si104": 1.28, "O197": -0.91}}, "top": {"iao_charges": {"H209": 0.22, "Si89": 0.52, "Si104": 1.01, "O197": -0.79}, "localised orbitals over the valence edge of Si₀.₇₅Ge₀.₂₅": [{"eV": 0.91, "spin": "both", "filling": 0.0, "largest_shares": {"Si89": 0.14, "H209": 0.1, "Si104": 0.06, "Si83": 0.05}}]}, "end": {"iao_charges": {"H209": 0.44, "Si89": 0.44, "Si104": 0.98, "O197": -0.74}}}, "ends_in_HSE06": {"start": [{"atom": "H209", "bonds_angstrom": {"Si104": 1.588, "Si89": 1.609}, "bond_angles_degrees": [141.8]}, {"atom": "Si89", "bonds_angstrom": {"O107": 1.605, "H209": 1.609, "Si83": 2.284, "Si86": 2.305}, "bond_angles_degrees": [91.9, 102.8, 108.9, 109.4, 116.9, 122.5]}, {"atom": "Si104", "bonds_angstrom": {"H209": 1.588, "O196": 1.606, "O144": 1.608, "Si96": 2.274}, "bond_angles_degrees": [97.9, 104.6, 106.3, 112.3, 115.0, 117.9]}, {"atom": "O197", "bonds_angstrom": {"Si97": 1.613, "Si138": 1.624}, "bond_angles_degrees": [146.1]}], "end": [{"atom": "H209", "bonds_angstrom": {"O197": 0.975}}, {"atom": "Si89", "bonds_angstrom": {"O107": 1.654, "Si83": 2.307, "Si86": 2.325, "Si104": 2.329}, "bond_angles_degrees": [102.6, 105.8, 106.8, 107.2, 113.4, 119.9]}, {"atom": "Si104", "bonds_angstrom": {"O144": 1.654, "O196": 1.662, "Si96": 2.286, "Si89": 2.329}, "bond_angles_degrees": [104.6, 106.0, 107.6, 112.5, 112.5, 113.7]}, {"atom": "O197", "bonds_angstrom": {"H209": 0.975, "Si138": 1.729, "Si97": 1.794}, "bond_angles_degrees": [108.4, 109.9, 141.2]}]}, "near_atoms_in_HSE06_angstrom": {"start": {"H209": [-0.19, -0.93, -1.15], "O197": [0.49, 1.09, 1.03], "Si104": [-1.54, -1.39, -0.45], "Si89": [0.36, -0.08, -2.4], "O107": [1.26, 0.84, -1.45], "Si97": [0.98, 1.93, -0.26], "O196": [-0.89, -2.1, 0.84], "O144": [-2.34, -0.05, -0.08], "Si138": [0.22, 1.12, 2.63], "H106": [3.21, -0.44, 0.08], "O192": [0.89, -0.24, 3.23], "O173": [-1.36, 1.06, 3.0], "O108": [2.49, 2.53, -0.26], "Si101": [-3.45, 1.09, -0.59], "Si131": [-0.11, -3.37, 1.52], "Si102": [-0.64, 3.53, -0.73], "Si86": [-1.17, 1.24, -3.51], "O177": [0.86, 2.49, 3.15], "Si83": [1.7, -1.58, -3.49], "H109": [-1.09, 3.9, 0.62], "Si96": [-2.5, -2.82, -1.94], "O204": [0.34, -2.88, 2.98], "Si134": [0.24, -1.56, 3.91], "Ge103": [-3.79, -3.85, -0.18], "Si74": [3.09, -0.06, -4.63]}, "top, those over 0.1 Å from the start": {"H209": [0.0, 0.0, 0.0], "O197": [0.43, 0.92, 0.83], "Si104": [-1.35, -1.22, -0.45], "Si89": [0.2, -0.19, -2.09], "O107": [1.26, 0.94, -1.56], "Si97": [1.02, 2.01, -0.36], "O144": [-2.44, -0.09, 0.01], "Si138": [0.22, 1.05, 2.51], "O192": [0.91, -0.28, 3.12], "Si86": [-1.16, 1.18, -3.43], "O177": [0.95, 2.45, 2.83], "Si83": [1.6, -1.57, -3.34], "Si96": [-2.37, -2.71, -1.94], "Ge103": [-3.7, -3.77, -0.2], "Si74": [3.02, -0.07, -4.54]}, "end, those over 0.1 Å from the start": {"H209": [0.54, 0.06, 0.87], "O197": [0.52, 1.01, 1.09], "Si104": [-1.33, -1.28, -0.71], "Si89": [0.15, -0.27, -2.2], "O107": [1.17, 0.67, -1.3], "Si97": [0.99, 1.95, -0.37], "O196": [-0.59, -1.93, 0.63], "Si138": [0.22, 1.21, 2.78], "O192": [0.89, -0.16, 3.3], "O173": [-1.36, 1.18, 3.09], "Si131": [-0.06, -3.27, 1.42], "O177": [0.92, 2.6, 3.04], "Si83": [1.62, -1.57, -3.42], "O204": [0.35, -2.77, 2.9]}}, "other_routes_in_r²SCAN": ["Its top lies 0.29 eV over the given one's."], "run_times": ["r²SCAN relaxation in our DFT code (208 atoms): 37 s on 16 vCPUs (AMD EPYC).", "r²SCAN single point with a search for lower states in our DFT code, 4 runs (208 to 209 atoms): 97 to 725 s each on 16 vCPUs (AMD EPYC, Intel Xeon, Intel Xeon 6975P-C).", "sketches of the reaction's routes from a model of springs: 3 s on 2 vCPUs (AMD EPYC).", "searches for saddles and their ends with a learned potential, and not DFT (209 atoms): 17 s on one shared H100.", "r²SCAN single point in our DFT code, 4 runs (209 atoms): 29 to 91 s each on 16 vCPUs (AMD EPYC, Intel Xeon).", "r²SCAN relaxation of a reaction's end in our DFT code, 8 runs (209 atoms): 59 to 327 s each on 16 vCPUs (AMD EPYC, Intel Xeon).", "r²SCAN elastic band in our DFT code, 2 runs (209 atoms): 356 to 1,213 s each on 16 vCPUs (AMD EPYC, Intel Xeon).", "HSE06 relaxation in our DFT code (208 atoms): 221 s on 16 vCPUs (AMD EPYC).", "HSE06 single point with a search for lower states in our DFT code, 4 runs (208 to 209 atoms): 29 to 34 s each on one H100.", "HSE06 relaxation of a reaction's end in our DFT code (209 atoms): 13 s on one H100.", "HSE06 relaxation of a reaction's end in our DFT code (209 atoms): 390 s on 16 vCPUs (Intel Xeon 6975P-C).", "HSE06 elastic band in our DFT code (209 atoms): 68 s on one H100.", "HISS single point with a search for lower states in our DFT code, 3 runs (209 atoms): 43 to 45 s each on one H100.", "HISS single point with a search for lower states in our DFT code (208 atoms): 58 s on one H200.", "r²SCAN displacements of hydrogen in our DFT code, 3 runs (209 atoms): 239 to 726 s each on 16 vCPUs (Intel Xeon, Intel Xeon 6975P-C, Intel Xeon Platinum 8375C)."]}